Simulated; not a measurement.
{"formula": "Sr3GaSb3", "space_group": "Cmce", "property": "spin–orbit splittings at the band edges", "method": {"name": "r²SCAN with spin–orbit coupling", "program": "dft", "known_error": "In our tests on 11 semiconductors with no atom heavier than tellurium, r²SCAN's split-off energies were typically 5% under the measured ones (in Carrier and Wei, arXiv:cond-mat/0403409), while its gaps are usually too narrow, and its spin splittings have had only one test against measurement (Sakano et al., arXiv:1205.3005)."}, "notes": ["The bands, and so the gap, were made self-consistent with spin–orbit coupling, with no atom moved.", "The crystal has an inversion, which with time reversal keeps every level twofold, so no band's spins are split.", "The remaining notes are on the crystal's structure and ground state.", "The ground state's band edges weren't searched for again with spin–orbit coupling, so its gap with that may be too wide. The ground state's two gaps alone don't show whether spin–orbit coupling has inverted the bands.", "With spin–orbit coupling a gap in r²SCAN+rVV10 is usually too narrow, unless the bands are inverted, so it needn't be nearer the real one than the gap without."], "caution": "Some of these results are doubtful; see the notes after them.", "values": {"r²SCAN_gap_without_the_coupling_eV": 0.34, "r²SCAN_gap_with_the_coupling_eV": 0.15, "valence_top_at": "Γ", "conduction_bottom_at": "Γ", "valence_spin_splitting_meV": 0, "valence_spin_splitting_coefficient_α_eV_Å": 0, "conduction_spin_splitting_meV": 0, "conduction_spin_splitting_coefficient_α_eV_Å": 0}, "structure": {"cell": {"a": 20.444, "b": 6.862, "c": 13.488}, "sites": [["Sr", "8f", 0, 0.1953, 0.1432], ["Sr", "16g", 0.175, 0.202, 0.872], ["Ga", "8d", 0.4122, 0, 0], ["Sb", "8f", 0, 0.2093, 0.3915], ["Sb", "16g", 0.1612, 0.2149, 0.6237]], "relaxed_in": "r²SCAN+rVV10", "starting_structure": "a calculated one from the Alexandria database"}, "ground_state": {"method": "r²SCAN+rVV10", "program": "dft", "energy_above_hull_meV_per_atom": 5, "magnetic_order": "none"}, "notes_on_the_results": {"notes": ["In so narrow a gap the coupling may have inverted the bands, which this calculation doesn't check.", "Without the coupling, the valence edge at Γ has three levels within 134 meV. With it, the second pair of levels there lies 85 meV lower than the first, and the third 439 meV lower. The closest fit to one threefold level has a split-off energy of 383 meV. That doesn't count as a value, since without the coupling another level lies only 266 meV beyond them, and may be among those pairs.", "Without the coupling, the conduction edge isn't a threefold level that lies clear of the other bands, so it gets no split-off energy.", "The remaining notes are on the crystal's structure and ground state.", "The crystal lies 5 meV per atom above another structure of this formula, a measured one (COD 7222863) in space group P2_1/c.", "In r²SCAN+rVV10, a gap as narrow as this crystal's is often half the real one, or less."]}, "run_times": {"this_property": ["r²SCAN single point (28 atoms, 12 k-points): 43 s on 4 vCPUs (Intel Xeon).", "r²SCAN single point (28 atoms, 48 k-points): 11 s on 16 vCPUs (AMD EPYC).", "r²SCAN single point with band energies, 2 runs (28 atoms, 45 k-points): 38 s (bands at 4 k-points) and 87 s (bands at 49 k-points) on 16 vCPUs (Intel Xeon).", "r²SCAN+SOC single point with band energies (28 atoms, 16 k-points, with a search for the band edges over many further k-points): 38 s on 16 vCPUs (AMD EPYC).", "Together these used 49 vCPU-minutes."]}}